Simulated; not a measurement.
{"formula": "MgPd6Al", "space_group": "P4/mmm", "property": "relaxed structure and formation energy", "method": {"name": "r²SCAN", "program": "dft", "known_error": "On alloys and other crystals with few anions or none in our tests, it missed measured formation enthalpies by 0.05 eV per atom and volumes by 1.5% on average. Its competing phases and elements may have used any of our builds. Put on one zero, their energies agreed within 0.13 meV per atom in nine of ten, but about one magnetic run in fifty ended in another state."}, "notes": ["A learned potential took the relaxation's first steps, and DFT finished it. No distortion of lower symmetry was looked for, except any that an order of spins or orbitals brings, so the crystal may be unstable against one.", "The hull is built from a list of measured and predicted phases of these elements, in the same method. Most of those were relaxed by a learned potential and then loosely by DFT, which in a few left the potential's cell as it was.", "In our tests the cohesive energies of 22 transition metals missed by 0.4 eV per atom on average, and a compound carries its elements' errors in proportion.", "The states at the Fermi level are averaged over about 0.1 eV.", "A label such as Pd1 counts that element's sites, in the structure's order.", "The formation energy is relative to hcp Mg, fcc Pd (ferromagnetic in r²SCAN, unlike the real metal; the moments lower that metal by about 10 meV per Pd atom) and fcc Al.", "Our list of phases has no other structure of this formula, so none was compared."], "structure": {"cell": {"a": 5.551, "c": 3.852}, "sites": [["Mg", "1a", 0, 0, 0], ["Pd", "2f", 0, 0.5, 0], ["Pd", "4k", 0.2557, 0.2557, 0.5], ["Al", "1c", 0.5, 0.5, 0]], "relaxed_in": "r²SCAN", "before_relaxation": {"source": "a calculated one from the Alexandria database", "space_group": "P4/mmm", "cell": {"a": 5.578, "c": 3.917}, "sites": [["Mg", "1a", 0, 0, 0], ["Pd", "2f", 0, 0.5, 0], ["Pd", "4k", 0.2551, 0.2551, 0.5], ["Al", "1c", 0.5, 0.5, 0]]}}, "values": {"formation_energy_eV_per_atom": -0.532, "energy_above_hull_meV_per_atom": 29, "cohesive_energy_eV_per_atom": 4.27, "band_gap_eV": 0.0, "states_at_fermi_level_per_eV_per_atom": 0.81, "unenhanced_sommerfeld_coefficient_mJ_per_K2_per_mol_of_atoms": 1.91, "density_g_per_cm3": 9.65, "volume_Å3_per_atom": 14.84, "magnetic_order": "none", "dimensions_of_bonding": 3, "is_polar": false, "nearest_neighbours_Å": {"Pd–Pd": 2.71, "Pd–Al": 2.72, "Mg–Pd": 2.78}, "neighbours": {"Mg": "12 Pd at 2.78 Å [cuboctahedron]", "Pd1": "8 Pd at 2.75 Å, 2 Mg at 2.78 Å and 2 Al at 2.78 Å [cuboctahedron]", "Pd2": "8 Pd (2 at 2.71, 4 at 2.75 and 2 at 2.84 Å), 2 Al at 2.72 Å and 2 Mg at 2.78 Å [cuboctahedron]", "Al": "12 Pd (8 at 2.72 and 4 at 2.78 Å) [cuboctahedron]"}, "shortest_distances_of_other_pairs_Å": {"Mg–Mg": 3.85, "Al–Al": 3.85, "Mg–Al": 3.93}, "lowest_mixture_of_other_formulas": [{"formula": "MgPd3", "space_group": "I4/mmm", "share_of_atoms": 0.5, "formation_energy_eV_per_atom": -0.471, "structure_is_from": "the Materials Project"}, {"formula": "Pd13Al5", "space_group": "C2/m", "share_of_atoms": 0.375, "formation_energy_eV_per_atom": -0.714, "structure_is_by_analogy": true}, {"formula": "Pd5Al", "space_group": "Pnma", "share_of_atoms": 0.125, "formation_energy_eV_per_atom": -0.463, "structure_is_from": "the Materials Project"}], "energy_above_that_mixture_meV_per_atom": 29}, "notes_on_the_results": {"notes": ["The relaxed crystal is itself among the listed phases, one from Alexandria.", "No lower state came from starting with parallel or opposed spins."]}, "run_times": {"relaxation_and_ground_state": ["The learned potential PET-MAD, first guess at the structure, which DFT may not use (8 atoms): 17 s on 4 vCPUs (AMD EPYC).", "r²SCAN single point, 11 runs: from 7 s (8 atoms, 300 k-points, light settings) to 24 s (16 atoms, 150 k-points, spin-polarised, light settings) on 4 vCPUs (AMD EPYC), summing to 2.5 min.", "r²SCAN relaxation (8 atoms, 300 k-points, 8 steps): 16 s on 4 vCPUs (AMD EPYC).", "r²SCAN single point with band energies (8 atoms, 350 k-points, bands at 194 k-points): 15 s on 4 vCPUs (AMD EPYC).", "Together these used 13 vCPU-minutes."]}}